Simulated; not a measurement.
{"formula": "Sc3Ge2", "space_group": "P4/mbm", "property": "plasma frequency and Fermi velocity", "method": {"name": "r²SCAN", "program": "The DFT code and BoltzTraP2 26.3.1", "known_error": "In our tests on 28 metals, its plasma frequencies missed the measured ones by 13% in the median and were mostly too high, most of all in the magnets Fe and FeSn, at 1.7 and 2.6 times the measured."}, "notes": ["BoltzTraP2 interpolated the bands from 117 irreducible k-points. The sums over the Fermi surface are at 300 K, without spin–orbit coupling. The plasma frequency is Drude's, unscreened. All electrons are taken to have one mean free path λ, which isn't calculated. Correlations that make electrons heavier are left out."], "structure": {"cell": {"a": 7.094, "c": 3.977}, "sites": [["Sc", "2a", 0, 0, 0], ["Sc", "4h", 0.1717, 0.6717, 0.5], ["Ge", "4g", 0.3705, 0.8705, 0]], "relaxed_in": "r²SCAN", "starting_structure": "a calculated one from the Alexandria database"}, "values": {"plasma_frequency_eV": 3.04, "rms_fermi_velocity_1e5_m_per_s": 2.81, "resistivity_times_mean_free_path_1e-16_ohm_m2": 16.3, "lowest_plasma_frequency_eV": 1.89, "highest_plasma_frequency_eV": 3.48, "resistivity_times_mean_free_path_along_best_axis_1e-16_ohm_m2": 12.5, "resistivity_times_mean_free_path_along_worst_axis_1e-16_ohm_m2": 40.7}, "ground_state": {"method": "r²SCAN", "program": "dft", "energy_above_hull_meV_per_atom": 84, "magnetic_order": "none"}, "notes_on_the_results": {"notes": ["The plasma frequency is 3.48 eV in the ab plane and 1.89 along c, with a root mean square of 3.04. On their own k-mesh, these sums have 0.90 states per eV and atom at the Fermi level.", "The resistivity times λ is 12.5 × 10⁻¹⁶ Ω m² in the ab plane and 40.7 along c, with a harmonic mean of 16.3."]}, "run_times": {"this_property": ["r²SCAN single point with band energies (10 atoms, 216 k-points, bands at 48 k-points): 21 s on 4 vCPUs (AMD EPYC).", "r²SCAN single point with band energies, 2 runs (10 atoms, 216 k-points): 13 s (bands at 117 k-points) and 19 s (bands at 320 k-points) on 16 vCPUs (AMD EPYC).", "BoltzTraP2, band interpolation and Boltzmann transport, 2 runs (10 atoms, 8 bands): 4 s (48 irreducible k-points) and 4 s (117 irreducible k-points) on 4 vCPUs (AMD EPYC).", "Together these used 10 vCPU-minutes."]}}